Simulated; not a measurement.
{"formula": "K5Na3Cl8", "space_group": "R-3m", "property": "band gap", "method": {"name": "HSE06, without phonons or spin–orbit coupling, but for the values that name the coupling", "program": "dft"}, "values": {"band_gap_eV": 6.48, "gap_type": "direct", "valence_top_at": "Γ", "conduction_bottom_at": "Γ", "least_direct_gap_eV": 6.48, "band_gap_with_spin_orbit_eV": 6.44}, "structure": {"cell": {"a": 8.46, "c": 20.89}, "sites": [["K", "3a", 0, 0, 0], ["K", "3b", 0, 0, 0.5], ["K", "9d", 0.5, 0, 0.5], ["Na", "9e", 0.5, 0, 0], ["Cl", "6c", 0, 0, 0.2587], ["Cl", "18h", 0.1601, 0.8399, 0.5899]], "relaxed_in": "r²SCAN+rVV10", "starting_structure": "a calculated one from the Alexandria database"}, "ground_state": {"method": "r²SCAN+rVV10", "program": "dft", "energy_above_hull_meV_per_atom": 24, "band_gap_eV": 5.73, "magnetic_order": "none"}, "notes_on_the_results": {"notes": ["The gap with spin–orbit coupling is HSE06's, less the 0.04 eV that the coupling takes from the gap in r²SCAN on this structure."], "on_the_method": {"known_error": "In our tests on 19 halides to which it gave over 6 eV, HSE06 was 2 eV narrower than the measured gap on average."}}, "run_times": {"this_property": ["HSE06 single point with band energies (16 atoms, 16 k-points, bands at 2 k-points): 12 s on 16 vCPUs (AMD EPYC).", "r²SCAN single point, 2 runs (16 atoms): 10 s (3×3×3 k-mesh) and 19 s (98 k-points) on 4 vCPUs (Intel Xeon).", "r²SCAN single point with band energies (16 atoms, 3×3×3 k-mesh, bands at 35 k-points): 8 s on 16 vCPUs (Intel Xeon).", "r²SCAN single point with band energies (16 atoms, 3×3×3 k-mesh, bands at 3 k-points): 12 s on 4 vCPUs (Intel Xeon).", "r²SCAN+SOC single point with band energies (16 atoms, 3×3×3 k-mesh, with a search for the band edges over many further k-points): 14 s on 16 vCPUs (Intel Xeon).", "Together these used 12 vCPU-minutes.", "Of these, the runs added for a study of the band edges with spin–orbit coupling (methods run: r²SCAN, r²SCAN+SOC) used 8.6 vCPU-minutes.", "A calculation may also rest on runs that weren't added for it."]}}